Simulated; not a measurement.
{"formula": "CdZn4Te4S", "space_group": "Imm2", "property": "point defect", "of": {"defect": "Li on Cd's site"}, "method": {"name": "DD-RSH-CAM supercell at one k-point, with the atoms held where r²SCAN+rVV10 left them after a search in PBEsol, and corrected for its size", "program": "VASP 6.6.1, with our DFT code for the band gap and the permittivities, and pydefect 0.10.1 for the correction", "known_error": "Four deep acceptors' levels were 0.4 to 1.2 eV deeper than measured."}, "notes": ["Charges from +1 to −1 were calculated, in a supercell of 50 atoms whose images lie 10.5 Å apart. There, at one mean-value k-point, away from Γ, VASP relaxed ten defect structures with PBEsol, and then, with r²SCAN+rVV10, the best at each charge that the defect held. A relaxation stops, often at its first step in the second functional, once it is predicted to gain under 4 meV more in the first or 8 meV in the second, and that gain is counted. One that runs out of steps may have up to 50 meV left. The size correction (after Kumagai and Oba) uses a static permittivity of 10.2 to 10.3 by axis.", "Only the nearest neighbours are listed, so longer bonds may be left out.", "A shallow level's depth isn't the hybrid's own, since the model takes its mass and permittivity from the study in r²SCAN.", "The remaining notes are on the crystal's structure and ground state.", "The gap in r²SCAN+rVV10 is typically 20 to 30% too narrow, by our tests.", "With spin–orbit coupling a gap in r²SCAN+rVV10 is usually too narrow, so it needn't be nearer the real one than the gap without."], "caution": "Some of these results are doubtful; see the notes after them.", "structure": {"cell": {"a": 4.276, "b": 21.19, "c": 6.039}, "sites": [["Cd", "2a", 0, 0, 0], ["Zn", "4d", 0, 0.2031, 0.0543], ["Zn", "4d", 0, 0.4078, 0.0528], ["Te", "4d", 0, 0.1009, 0.3018], ["Te", "4d", 0, 0.3045, 0.3023], ["S", "2b", 0, 0.5, 0.2638]], "relaxed_in": "r²SCAN+rVV10", "starting_structure": "a calculated one, made by putting other elements into a structure from the Materials Project or the Crystallography Open Database and relaxing it with the learned potential PET-OMat"}, "values": {"host_band_gap_eV": 2.43, "stable_charges": [0, -1], "transition_levels": [{"charges": "0/-1", "above_valence_band_eV": 0.05, "below_conduction_band_eV": 2.38, "kind": "shallow acceptor"}]}, "ground_state": {"method": "r²SCAN+rVV10", "program": "our DFT code", "energy_above_hull_meV_per_atom": 28, "magnetic_order": "none"}, "notes_on_the_results": {"notes": ["VASP then ran DD-RSH-CAM on two of the defect's structures and on the perfect cell, with the atoms held. Those are the states that were stable in r²SCAN or might become so, and the hybrid hasn't tested any other charge. The valence-band top is the perfect cell's highest level, moved by r²SCAN's step from its k-point to the true top, and the gap of 2.4 eV is DD-RSH-CAM's by our DFT code. These values leave out spin–orbit coupling, which narrows the ground state's gap by 0.20 eV. DD-RSH-CAM's share of exact exchange falls from 100% at short range to 14% at long range, which is the inverse of the crystal's electronic permittivity, and is half way between at 0.4 Å.", "As the Fermi level rises through the gap, the defect's charge goes from 0 to −1. (0/−1) is shallow: no deeper state of its hole was found, and a hydrogen-like model with a calculated band mass of 0.37 free-electron masses binds it by roughly 0.047 eV. No positive state was found to be stable in the gap.", "Counting from the valence-band top, the study from r²SCAN+rVV10's energies, in HSE06's gap of 2.0 eV, has (0/−1) shallow, about 0.047 eV from the valence-band top by a hydrogen-like model.", "At a charge of −1, it has 2 S at 2.45 Å and 2 Te at 2.78 Å, where Cd had 2 S at 2.57 Å and 2 Te at 2.81 Å.", "In DD-RSH-CAM some of the charge is in a band at a charge of 0, so that state is left out.", "These further numbers aren't settled. A state at a charge of 0 isn't counted, since some of the charge is in a band. If it is counted, then by DD-RSH-CAM's own states, at 0 and −1, (0/−1) lies 0.25 eV above the valence-band top. The energy of so spread a hole depends on the cell. At its one k-point, the perfect crystal's highest filled level lies 0.17 eV below the valence-band top, and the hole gains up to 0.22 eV by exchange with itself."]}, "run_times": {"this_property": ["Our DFT code, r²SCAN DFPT permittivity and Born charges with their ground state (10 atoms, 64 k-points, 432-point k-mesh for the density and further k-points of its own for the field's response): 1.8 min on 16 vCPUs (AMD EPYC).", "Our DFT code, RPA@r²SCAN dielectric matrix at one q-point with its ground state (10 atoms, 9 k-points, 1,141 empty bands, 150 eV screening cutoff): 83 s on 16 vCPUs (AMD EPYC).", "Our DFT code, DD-RSH-CAM single point (10 atoms, 48 k-points): 98 s on 16 vCPUs (AMD EPYC).", "Our DFT code, DD-RSH-CAM's screened stand-in single point with band energies (10 atoms, 48 k-points, bands at 1 k-point): 2.8 min on 16 vCPUs (AMD EPYC).", "Our DFT code, r²SCAN single point (10 atoms, 36 k-points): 5 s on 4 vCPUs (AMD EPYC 9R45).", "Our DFT code, r²SCAN single point (10 atoms, 200 k-points): 8 s on 16 vCPUs (Intel Xeon).", "Our DFT code, r²SCAN single point with band energies, 3 runs (10 atoms): from 15 s (36 k-points, bands at 4 k-points) to 32 s (36 k-points, bands at 60 k-points) on 4 vCPUs (Intel Xeon), summing to 68 s.", "Our DFT code, HSE06 single point with band energies (10 atoms, 48 k-points, bands at 1 k-point): 57 s on 16 vCPUs (AMD EPYC).", "Our DFT code, r²SCAN DFPT Γ-point phonons, permittivity and Born charges with their ground state (10 atoms, 64 k-points, 432-point k-mesh for the density and further k-points of its own for the field's response): 7 s on one H100 GPU.", "pydefect, finite-size charge corrections, 10 runs: 2 to 3 s each on 4 vCPUs (AMD EPYC), summing to 27 s.", "Its runs, timed or not, include those on the perfect crystal, and the semilocal search for the defect's structures."]}}